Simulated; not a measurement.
{"formula": "Ba2Pd2Ag", "space_group": "Immm", "property": "relaxed structure and formation energy", "method": {"name": "r²SCAN", "program": "dft", "known_error": "On alloys and other crystals with few anions or none in our tests, it missed measured formation enthalpies by 0.05 eV per atom and volumes by 1.5% on average. Its competing phases and elements may have used any of our builds. Put on one zero, their energies agreed within 0.13 meV per atom in nine of ten, but about one magnetic run in fifty ended in another state."}, "notes": ["A learned potential took the relaxation's first steps, and DFT finished it. No distortion of lower symmetry was looked for, except any that an order of spins or orbitals brings, so the crystal may be unstable against one.", "The hull is built from a list of measured and predicted phases of these elements, in the same method. Most of those were relaxed by a learned potential and then loosely by DFT, which in a few left the potential's cell as it was.", "In our tests the cohesive energies of 22 transition metals missed by 0.4 eV per atom on average, and a compound carries its elements' errors in proportion.", "The states at the Fermi level are averaged over about 0.1 eV.", "The formation energy is relative to bcc Ba, fcc Pd (ferromagnetic in r²SCAN, unlike the real metal; the moments lower that metal by about 10 meV per Pd atom) and fcc Ag.", "Our list of phases has no other structure of this formula, so none was compared."], "structure": {"cell": {"a": 4.868, "b": 5.832, "c": 9.458}, "sites": [["Ba", "4i", 0, 0, 0.3043], ["Pd", "4g", 0, 0.2515, 0], ["Ag", "2b", 0, 0.5, 0.5]], "relaxed_in": "r²SCAN", "before_relaxation": {"source": "a calculated one from the Alexandria database", "space_group": "Immm", "cell": {"a": 4.905, "b": 5.911, "c": 9.603}, "sites": [["Ba", "4i", 0, 0, 0.3039], ["Pd", "4g", 0, 0.2535, 0], ["Ag", "2b", 0, 0.5, 0.5]]}}, "values": {"formation_energy_eV_per_atom": -0.504, "energy_above_hull_meV_per_atom": 14, "cohesive_energy_eV_per_atom": 3.53, "band_gap_eV": 0.0, "states_at_fermi_level_per_eV_per_atom": 0.38, "unenhanced_sommerfeld_coefficient_mJ_per_K2_per_mol_of_atoms": 0.9, "density_g_per_cm3": 7.36, "volume_Å3_per_atom": 26.85, "magnetic_order": "none", "dimensions_of_bonding": 3, "is_polar": false, "nearest_neighbours_Å": {"Pd–Ag": 2.84, "Ba–Pd": 3.23}, "neighbours": {"Ba": "6 Pd (2 at 3.23 and 4 at 3.38 Å), 4 Ag (2 at 3.45 and 2 at 3.77 Å) and 5 Ba (1 at 3.70 and 4 at 3.93 Å)", "Pd": "2 Ag at 2.84 Å, 2 Pd at 2.90 and 2.93 Å and 6 Ba (2 at 3.23 and 4 at 3.38 Å)", "Ag": "4 Pd at 2.84 Å and 8 Ba (4 at 3.45 and 4 at 3.77 Å) [icosahedron]"}, "lowest_mixture_of_other_formulas": [{"formula": "Ba2Pd3", "space_group": "Cmce", "share_of_atoms": 0.5, "formation_energy_eV_per_atom": -0.626, "structure_is_from": "OQMD"}, {"formula": "BaAg2", "space_group": "P6/mmm", "share_of_atoms": 0.3, "formation_energy_eV_per_atom": -0.291, "structure_is_from": "the Materials Project"}, {"formula": "BaPd", "space_group": "P6_3/mmc", "share_of_atoms": 0.2, "formation_energy_eV_per_atom": -0.589, "structure_is_from": "the Materials Project"}], "energy_above_that_mixture_meV_per_atom": 14}, "notes_on_the_results": {"notes": ["The BaAg₂ in the mixture lies 7 meV per atom below a measured form, which is in space group Imma (COD 2009180).", "The relaxed crystal is itself among the listed phases, one built by analogy with a form of Ca₂Pd₂Ag.", "No lower state came from starting with parallel spins."]}, "run_times": {"relaxation_and_ground_state": ["The learned potential PET-MAD, first guess at the structure, which DFT may not use (5 atoms): 10 s on 4 vCPUs (AMD EPYC).", "r²SCAN single point, 5 runs (5 atoms): from 6 s (240 k-points, light settings) to 14 s (240 k-points, spin-polarised, light settings) on 4 vCPUs (AMD EPYC), summing to 48 s.", "r²SCAN relaxation (5 atoms, 300 k-points, 5 steps): 18 s on 4 vCPUs (AMD EPYC).", "r²SCAN single point with band energies (5 atoms, 384 k-points, bands at 270 k-points): 43 s on 4 vCPUs (AMD EPYC).", "Together these used 7.9 vCPU-minutes."]}}